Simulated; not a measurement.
{"formula": "KCu2Cl4", "space_group": "Fddd", "property": "magnetic ground state among collinear orders", "method": {"name": "r²SCAN+rVV10", "program": "dft", "known_error": "On oxides and halides that come out as metals without a U in our tests, it told rightly whether a magnet has a net moment or is an antiferromagnet in 25 of 44, and gave moments to 32 of 38 that have no magnetic order. Its competing phases and elements may have used any of our builds. Put on one zero, their energies agreed within 0.13 meV per atom in nine of ten, but about one magnetic run in fifty ended in another state."}, "notes": ["The moments are spins alone, and a site's is that within a sphere whose radius is about 0.4 of its atom's shortest bond.", "r²SCAN binds monovalent Cu in halides too weakly against divalent Cu and the metal, by 0.3 to 0.5 eV for each Cu atom in our tests against measurement. So it makes the real CuCl, CuBr and CuI unstable, and halides with less Cu too stable.", "Without a U, r²SCAN+rVV10 can turn an insulating oxide or halide with moments into a metal.", "r²SCAN+rVV10 can give a metal moments that are too large, or that the real one lacks, and can choose the wrong order."], "caution": "Some of these results are doubtful; see the notes after them.", "values": {"magnetic_order": "ferromagnetic", "kind_of_order_is_decided_in_this_method": false, "net_moment_μB_per_formula_unit": 1.0, "magnetisation_T": 0.07, "site_moments_μB": {"Cu": 0.34, "Cl": 0.07}, "spin_polarisation_at_fermi_level_percent": -100, "whole_band_gap_of_the_insulating_spin_eV": 3.4, "list_of_orders": [{"order": "parallel spins", "energy_meV_per_magnetic_atom": 0}, {"order": "spins opposed in none of the Cu–Cu pairs at 3.35 Å and half at 4.35 Å", "energy_meV_per_magnetic_atom": 0.2}, {"order": "spins opposed in none of the Cu–Cu pairs at 3.35 Å and all at 4.35 Å", "energy_meV_per_magnetic_atom": 0.4}, {"order": "spins opposed in half of the Cu–Cu pairs at 3.35 Å and half at 4.35 Å", "energy_meV_per_magnetic_atom": 4.0}, {"order": "spins opposed in all of the Cu–Cu pairs at 3.35 Å and all at 4.35 Å", "energy_meV_per_magnetic_atom": 7.8}]}, "structure": {"origin_choice": 2, "cell": {"a": 8.094, "b": 10.673, "c": 15.406}, "sites": [["K", "8a", 0.125, 0.125, 0.125], ["Cu", "16d", 0.5, 0.5, 0.5], ["Cl", "32h", 0.0315, 0.2868, 0.9736]], "relaxed_in": "r²SCAN+rVV10", "starting_structure": "a calculated one from the Alexandria database"}, "ground_state": {"method": "r²SCAN+rVV10", "program": "dft", "energy_above_hull_meV_per_atom": 62}, "notes_on_the_results": {"notes": ["By their coarse meshes of k-points, the list's energies can be several meV off.", "The polarisation is averaged over about 0.1 eV, and is negative since it favours the minority spin.", "The magnetic order is undecided, since the lowest states are too close to rank with confidence. One of them has opposed spins and no net moment, and the values are for another.", "This is the lowest state found from 18 collinear starts. The list's distances and energies, per Cu, are from rougher runs with fewer k-points, on the structure relaxed from parallel spins. The list leaves out further states, from +8.0 up.", "It is a half-metal, with its gap in the majority spin."]}}